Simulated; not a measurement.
{"formula": "TlS", "space_group": "I4/mcm", "property": "electronic permittivity and Born charges", "method": {"name": "HSE06 perturbation theory, with the ions held, on the structure from r²SCAN+rVV10", "program": "dft", "known_error": "In our tests of HSE06 on 19 crystals without moments, the electronic permittivity was typically 2% from the measured one, and at worst 35% too low."}, "notes": ["The indices and the reflectance, at normal incidence, hold well below the gap and above the vibrations, and the polarisability is by Clausius and Mossotti's relation. A single permittivity is a mean over directions, and the single index and the reflectance follow from the mean electronic permittivity. The principal indices are listed lowest first, and the birefringence is their spread.", "Tensors have x along a and y in the plane of a and b, and a Born tensor is that of the atom at its site's listed position, with a row for each direction of the field. An element's sites are numbered in the structure's order.", "The structure's stability wasn't tested in HSE06.", "The values leave out spin–orbit coupling.", "The remaining notes are on the crystal's structure and ground state.", "Without spin–orbit coupling, a narrow gap in r²SCAN+rVV10 of a compound of Sb, Te, Hg or Tl can be too wide as well as too narrow."], "caution": "Some of these results are doubtful; see the notes after them.", "values": {"electronic_permittivity": 8.07, "refractive_index": 2.84, "principal_refractive_indices": [2.732, 2.732, 3.046], "birefringence": 0.314, "reflectance_below_the_gap": 0.23, "electronic_polarisability_Å3_per_formula_unit": 8.65, "electronic_permittivity_tensor": [[7.46, 0, 0], [0, 7.46, 0], [0, 0, 9.28]], "born_charges_e": [{"site": "Tl1", "mean": 2.26, "tensor": [[2.34, 0, 0], [0, 2.34, 0], [0, 0, 2.11]]}, {"site": "Tl2", "mean": 3.18, "tensor": [[2.58, 0, 0], [0, 2.58, 0], [0, 0, 4.38]]}, {"site": "S", "mean": -2.72, "tensor": [[-2.46, -0.15, 0], [-0.15, -2.46, 0], [0, 0, -3.24]]}]}, "structure": {"cell": {"a": 7.761, "c": 6.855}, "sites": [["Tl", "4a", 0, 0, 0.25], ["Tl", "4b", 0, 0.5, 0.25], ["S", "8h", 0.1745, 0.6745, 0]], "relaxed_in": "r²SCAN+rVV10", "starting_structure": "a measured one from the Crystallography Open Database"}, "ground_state": {"method": "r²SCAN+rVV10", "program": "dft", "energy_above_hull_meV_per_atom": 0, "magnetic_order": "none"}, "notes_on_the_results": {"notes": ["Those differ slightly, which adds to the error of any difference between the runs, and can by itself fail a check.", "The field's k-mesh was a little too coarse. So HSE06's response is corrected by two thirds of the change that r²SCAN shows from that mesh to a converged one, since HSE06's electronic permittivity changed by about that share in our tests. Uncorrected, the mean electronic permittivity is 7.81.", "Where the gap without exact exchange is narrow or closed, as it is here, HSE06's electronic permittivity can be far off."]}, "run_times": {"this_property": ["HSE06 single point (8 atoms, 45 k-points): 17 s on 16 vCPUs (Intel Xeon).", "HSE06 DFPT permittivity and Born charges with their ground state (8 atoms, 45 k-points): 5.7 min on 16 vCPUs (Intel Xeon).", "r²SCAN DFPT permittivity and Born charges with their ground state (8 atoms, 45 k-points): 75 s on 4 vCPUs (Intel Xeon).", "r²SCAN DFPT permittivity and Born charges with their ground state (8 atoms, 5×5×5 k-mesh, further k-points of its own for the field's response): 29 s on 16 vCPUs (AMD EPYC).", "Together these used 1.8 vCPU-hours."]}}